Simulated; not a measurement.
{"series": "The ions of RuIₙ(CO)2, in the gas", "what_changes": "the number of I ligands, n", "about": "These values are gathered from the members' own records, and the series may have further members that aren't given here. A pair of members is compared in the methods that have both. The methods disagree on it if two put it in opposite orders, each by more than any stated margin, and it's otherwise too close to tell if one is within that margin. Signs are counted likewise. A percentage is null where the mean size is within the margin. Agreement between methods doesn't show that they're right.", "quantities": [{"quantity": "the vertical ionisation energy, in eV", "methods_and_checks": ["Single points in PySCF, in a triple-zeta basis with diffuse functions (quadruple zeta for CCSD(T)), on ωB97X-D3(BJ) structures, with a shared spin–orbit shift and, unless the value is vertical, zero-point energy. A member may never have been made. The check that follows covers only the members that are marked as within it. On 24 measured vertical ionisation energies of transition metals' compounds (d⁰ and d¹⁰ halides and oxides, metallocenes and two carbonyls), ωB97M-V is off by a mean of 0.22 eV (2.3%), which passes the limit of 5% that was set beforehand, as do its trends."], "members": [{"member": "Ru(CO)2", "ωB97M-V": 7.45, "PBE0-D3(BJ)": 7.56, "r²SCAN-D4": 7.63, "B2GP-PLYP-D3(BJ)": 7.89, "CCSD(T)": 7.74}, {"member": "RuI(CO)2", "ωB97M-V": 8.76, "PBE0-D3(BJ)": 8.76, "r²SCAN-D4": 8.74, "B2GP-PLYP-D3(BJ)": 8.85, "CCSD(T)": 8.81}, {"member": "RuI2(CO)2", "ωB97M-V": 8.65, "PBE0-D3(BJ)": 8.42, "r²SCAN-D4": 8.31, "B2GP-PLYP-D3(BJ)": 8.36, "CCSD(T)": 8.48}], "agreement": {"margin": 0.05, "all methods": {"on_each_member's_sign": {"agree": 3, "disagree": 0}, "on_each_pair's_order": {"agree": 3, "disagree": 0}}, "PBE0-D3(BJ) against ωB97M-V": {"on_each_member's_sign": {"agree": 3, "disagree": 0}, "on_each_pair's_order": {"agree": 3, "disagree": 0}, "mean_difference": -0.04, "mean_absolute_difference_as_percent_of_the_mean_size": 1.4, "mean_absolute_difference_in_changes_between_members_as_percent_of_their_mean_size": 26.0}, "r²SCAN-D4 against ωB97M-V": {"on_each_member's_sign": {"agree": 3, "disagree": 0}, "on_each_pair's_order": {"agree": 3, "disagree": 0}, "mean_difference": -0.06, "mean_absolute_difference_as_percent_of_the_mean_size": 2.2, "mean_absolute_difference_in_changes_between_members_as_percent_of_their_mean_size": 39.7}, "B2GP-PLYP-D3(BJ) against ωB97M-V": {"on_each_member's_sign": {"agree": 3, "disagree": 0}, "on_each_pair's_order": {"agree": 3, "disagree": 0}, "mean_difference": 0.08, "mean_absolute_difference_as_percent_of_the_mean_size": 3.3, "mean_absolute_difference_in_changes_between_members_as_percent_of_their_mean_size": 55.7}, "CCSD(T) against ωB97M-V": {"on_each_member's_sign": {"agree": 3, "disagree": 0}, "on_each_pair's_order": {"agree": 3, "disagree": 0}, "mean_difference": 0.0567, "mean_absolute_difference_as_percent_of_the_mean_size": 2.1, "mean_absolute_difference_in_changes_between_members_as_percent_of_their_mean_size": 35.1}}}, {"quantity": "the adiabatic ionisation energy, in eV", "methods_and_checks": ["Single points in PySCF, in a triple-zeta basis with diffuse functions (quadruple zeta for CCSD(T)), on ωB97X-D3(BJ) structures, with a shared spin–orbit shift and, unless the value is vertical, zero-point energy. A member may never have been made. Each ion has the lowest form that any start reached. Other isomers weren't searched for, and may lie lower. The check that follows covers only the members that are marked as within it. On 23 measured adiabatic ionisation energies of transition metals' compounds (small oxides, carbonyls, Cp compounds and three monofluorides), ωB97M-V is off by a mean of 0.22 eV (2.9%), which passes the limit of 5% that was set beforehand, as do its trends."], "members": [{"member": "Ru(CO)2", "note": "ωB97M-V is 0.42 eV from CCSD(T) for this value, so the main value is unsure.", "ωB97M-V": 7.21, "PBE0-D3(BJ)": 7.44, "r²SCAN-D4": 7.6, "B2GP-PLYP-D3(BJ)": 7.82, "CCSD(T)": 7.63}, {"member": "RuI(CO)2", "ωB97M-V": 8.34, "PBE0-D3(BJ)": 8.41, "r²SCAN-D4": 8.41, "B2GP-PLYP-D3(BJ)": 8.32, "CCSD(T)": 8.3}, {"member": "RuI2(CO)2", "ωB97M-V": 8.56, "PBE0-D3(BJ)": 8.42, "r²SCAN-D4": 8.37, "B2GP-PLYP-D3(BJ)": 8.36, "CCSD(T)": 8.47}], "agreement": {"margin": 0.05, "all methods": {"on_each_member's_sign": {"agree": 3, "disagree": 0}, "on_each_pair's_order": {"agree": 2, "disagree": 0, "too_close_to_tell": 1}}, "PBE0-D3(BJ) against ωB97M-V": {"on_each_member's_sign": {"agree": 3, "disagree": 0}, "on_each_pair's_order": {"agree": 2, "disagree": 0, "too_close_to_tell": 1}, "mean_difference": 0.0533, "mean_absolute_difference_as_percent_of_the_mean_size": 1.8, "mean_absolute_difference_in_changes_between_members_as_percent_of_their_mean_size": 27.4}, "r²SCAN-D4 against ωB97M-V": {"on_each_member's_sign": {"agree": 3, "disagree": 0}, "on_each_pair's_order": {"agree": 2, "disagree": 0, "too_close_to_tell": 1}, "mean_difference": 0.09, "mean_absolute_difference_as_percent_of_the_mean_size": 2.7, "mean_absolute_difference_in_changes_between_members_as_percent_of_their_mean_size": 43.0}, "B2GP-PLYP-D3(BJ) against ωB97M-V": {"on_each_member's_sign": {"agree": 3, "disagree": 0}, "on_each_pair's_order": {"agree": 2, "disagree": 0, "too_close_to_tell": 1}, "mean_difference": 0.13, "mean_absolute_difference_as_percent_of_the_mean_size": 3.4, "mean_absolute_difference_in_changes_between_members_as_percent_of_their_mean_size": 60.0}, "CCSD(T) against ωB97M-V": {"on_each_member's_sign": {"agree": 3, "disagree": 0}, "on_each_pair's_order": {"agree": 3, "disagree": 0}, "mean_difference": 0.0967, "mean_absolute_difference_as_percent_of_the_mean_size": 2.3, "mean_absolute_difference_in_changes_between_members_as_percent_of_their_mean_size": 37.8}}}, {"quantity": "the adiabatic electron affinity, in eV", "methods_and_checks": ["Single points in PySCF, in a triple-zeta basis with diffuse functions (quadruple zeta for CCSD(T)), on ωB97X-D3(BJ) structures, with a shared spin–orbit shift and, unless the value is vertical, zero-point energy. A member may never have been made. Each ion has the lowest form that any start reached. Other isomers weren't searched for, and may lie lower. The check that follows covers only the members that are marked as within it. On 36 measured adiabatic electron affinities of transition metals' compounds (mostly oxides and carbonyls, with only two halides), ωB97M-V is off by a mean of 0.20 eV (9.8%), which passes the limit of 12% that was set beforehand, as do its trends."], "members": [{"member": "Ru(CO)2", "ωB97M-V": 1.18, "PBE0-D3(BJ)": 1.37, "r²SCAN-D4": 1.5, "B2GP-PLYP-D3(BJ)": 1.38, "CCSD(T)": 1.32}, {"member": "RuI(CO)2", "note": "ωB97M-V is 0.38 eV from CCSD(T) for this value, so the main value is unsure.", "ωB97M-V": 2.6, "PBE0-D3(BJ)": 2.67, "r²SCAN-D4": 2.76, "B2GP-PLYP-D3(BJ)": 3.17, "CCSD(T)": 2.98}, {"member": "RuI2(CO)2", "ωB97M-V": 3.24, "PBE0-D3(BJ)": 3.1, "r²SCAN-D4": 3.0, "B2GP-PLYP-D3(BJ)": 3.1, "CCSD(T)": 3.13}], "agreement": {"margin": 0.05, "all methods": {"on_each_member's_sign": {"agree": 3, "disagree": 0}, "on_each_pair's_order": {"agree": 2, "disagree": 1}}, "PBE0-D3(BJ) against ωB97M-V": {"on_each_member's_sign": {"agree": 3, "disagree": 0}, "on_each_pair's_order": {"agree": 3, "disagree": 0}, "mean_difference": 0.04, "mean_absolute_difference_as_percent_of_the_mean_size": 5.7, "mean_absolute_difference_in_changes_between_members_as_percent_of_their_mean_size": 16.0}, "r²SCAN-D4 against ωB97M-V": {"on_each_member's_sign": {"agree": 3, "disagree": 0}, "on_each_pair's_order": {"agree": 3, "disagree": 0}, "mean_difference": 0.08, "mean_absolute_difference_as_percent_of_the_mean_size": 10.3, "mean_absolute_difference_in_changes_between_members_as_percent_of_their_mean_size": 27.2}, "B2GP-PLYP-D3(BJ) against ωB97M-V": {"on_each_member's_sign": {"agree": 3, "disagree": 0}, "on_each_pair's_order": {"agree": 2, "disagree": 1}, "mean_difference": 0.21, "mean_absolute_difference_as_percent_of_the_mean_size": 13.0, "mean_absolute_difference_in_changes_between_members_as_percent_of_their_mean_size": 34.5}, "CCSD(T) against ωB97M-V": {"on_each_member's_sign": {"agree": 3, "disagree": 0}, "on_each_pair's_order": {"agree": 3, "disagree": 0}, "mean_difference": 0.137, "mean_absolute_difference_as_percent_of_the_mean_size": 9.0, "mean_absolute_difference_in_changes_between_members_as_percent_of_their_mean_size": 23.8}}}, {"quantity": "the peak of the total cross section for ionisation by electrons, in Å²", "methods_and_checks": ["The binary-encounter-Bethe (BEB) model, on PySCF's Hartree–Fock orbitals with its threshold moved to DFT's ionisation energy, or on G₀W₀'s levels from ωB97X-D3(BJ). Both have core potentials beyond Ne. On 1 measured peak cross section of a transition metal's compound, BEB on Hartree–Fock's levels is off by 0.30 Å² (2.0%), but that is too few to judge."], "members": [{"member": "Ru(CO)2", "BEB on Hartree–Fock's levels": 11.6, "BEB on G₀W₀'s levels": 13.5}, {"member": "RuI(CO)2", "BEB on Hartree–Fock's levels": 14.7, "BEB on G₀W₀'s levels": 17.0}, {"member": "RuI2(CO)2", "BEB on Hartree–Fock's levels": 19.4, "BEB on G₀W₀'s levels": 22.0}], "agreement": {"BEB on G₀W₀'s levels against BEB on Hartree–Fock's levels": {"on_each_member's_sign": {"agree": 3, "disagree": 0}, "on_each_pair's_order": {"agree": 3, "disagree": 0}, "mean_difference": 2.27, "mean_absolute_difference_as_percent_of_the_mean_size": 14.9, "mean_absolute_difference_in_changes_between_members_as_percent_of_their_mean_size": 9.0}}}, {"quantity": "the mean static electronic polarisability, in Å³", "methods_and_checks": ["ωB97M-V without its VV10 term, in PySCF, with all electrons in x2c-TZVPPall and diffuse functions. The polarisability is the electronic part alone, from the dipole in small static fields. The check that follows covers only the members that are marked as within it. On 16 measured polarisabilities (of hydrides, halides, three metallocenes and OsO4), ωB97M-V is off by a mean of 0.31 Å³ (3.6%), which passes the limit of 6% that was set beforehand, as do its trends."], "members": [{"member": "Ru(CO)2", "ωB97M-V": 10.3}, {"member": "RuI(CO)2", "ωB97M-V": 15.8}, {"member": "RuI2(CO)2", "ωB97M-V": 22.0}]}]}